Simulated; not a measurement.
{"formula": "ScHfMo4", "space_group": "F-43m", "property": "orbital make-up of the electronic states", "method": {"name": "r²SCAN, with Löwdin's projections of the states", "program": "our DFT code", "known_error": "In our tests on 61 crystals, our DFT code and VASP agreed within 0.05 eV on a centre and 1 point on a share nine times in ten, but another choice of orbitals often changes a share by 10 to 60% of itself, and typically moves a centre by 0.1 eV, or by 0.3 for an early metal's d and 0.7 for a metal's p."}, "notes": ["Our DFT code projects the states on free atoms' orbitals, made orthogonal by Löwdin's method, and our own script averages over energy, so counts and shares are approximate.", "A shell's centre is the mean energy of the middle 80% of its filled states, over all its element's atoms, and its marks are the means around their 10% and 90% points. Its count includes its share of the bonds, so a formally empty shell has one too.", "Energies are from the Fermi level, and states are counted down to −17 eV. A shell may have gaps between its marks, so its centre is a mean and needn't be a level. Weight in a distant band can pull a mark far out, and the centre too.", "Densities of states are of both spins, and are converged to about 5%, except beside narrow peaks and in dips. Those at the Fermi level are averaged over about 0.1 eV, so beside a steep edge they take in its tail.", "The rest of the states lies in shells that aren't named, such as most elements' outer s, or in no orbital, as between the atoms. Most metals' empty p shells aren't projected on, so their neighbours' counts and shares take in part of that weight.", "The d shell of Sc is wide enough to take in part of the neighbours' states, so its weight in the filled states and at the Fermi level can be too high.", "These states are calculated without spin–orbit coupling, which would split Hf 5d."], "structure": {"cell": {"a": 7.556}, "sites": [["Sc", "4a", 0, 0, 0], ["Hf", "4c", 0.25, 0.25, 0.25], ["Mo", "16e", 0.6252, 0.6252, 0.6252]], "relaxed_in": "r²SCAN", "starting_structure": "a calculated one from the Alexandria database"}, "values": {"filled_shells": {"Sc 3d": {"electrons_per_atom": 1.7, "centre_eV": -1.31, "lower_mark_eV": -3.4, "upper_mark_eV": -0.2}, "Hf 5d": {"electrons_per_atom": 2.9, "centre_eV": -1.47, "lower_mark_eV": -3.4, "upper_mark_eV": -0.3}, "Mo 4d": {"electrons_per_atom": 5.3, "centre_eV": -2.11, "lower_mark_eV": -3.8, "upper_mark_eV": -0.6}}, "states_at_the_fermi_level_per_eV_per_atom": 0.72, "mean_states_per_eV_per_atom_in_ranges_from_the_fermi_level": {"−1.5 to 0 eV": 1.23, "−0.3 to 0 eV": 0.84, "0 to 0.3 eV": 0.57, "0 to 1.5 eV": 0.73}, "shares_at_the_fermi_level_percent": {"Mo 4d": 51, "Hf 5d": 21, "Sc 3d": 14, "the rest": 14}, "states_at_the_fermi_level_per_eV_per_atom_of_its_element": {"Sc 3d": 0.62, "Hf 5d": 0.89, "Mo 4d": 0.55}}, "ground_state": {"method": "r²SCAN", "program": "our DFT code", "energy_above_hull_meV_per_atom": 11, "magnetic_order": "none"}, "notes_on_the_results": {"notes": ["Within 1.5 eV of the Fermi level the density of states, per eV and atom and averaged over about 0.1 eV, is highest (1.57) at −0.65 eV. It stays above half of that from −2.48 to −0.12 eV, which reaches beyond those 1.5 eV. Within 1.5 eV of the Fermi level it is lowest (0.49) at +0.45 eV."]}, "run_times": {"this_property": ["Our DFT code, r²SCAN single point with density of states (6 atoms, 8×8×8 k-mesh, 15×15×15 k-mesh for the density of states): 28 s on 4 vCPUs (AMD EPYC)."]}}